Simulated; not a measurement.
{"formula": "LaFe2C2", "space_group": "Fddd", "property": "orbital make-up of the electronic states", "method": {"name": "r²SCAN, with Löwdin's projections of the states", "program": "our DFT code", "known_error": "In our tests on 61 crystals, our DFT code and VASP agreed within 0.05 eV on a centre and 1 point on a share nine times in ten, but another choice of orbitals often changes a share by 10 to 60% of itself, and typically moves a centre by 0.1 eV, or by 0.3 for an early metal's d and 0.7 for a metal's p."}, "notes": ["Our DFT code projects the states on free atoms' orbitals, made orthogonal by Löwdin's method, and our own script averages over energy, so counts and shares are approximate.", "A shell's centre is the mean energy of the middle 80% of its filled states, over all its element's atoms, and its marks are the means around their 10% and 90% points. Its count includes its share of the bonds, so a formally empty shell has one too.", "Energies are from the Fermi level, and states are counted down to −12 eV, or −17 for La 5d and C 2p. A shell may have gaps between its marks, so its centre is a mean and needn't be a level. Weight in a distant band can pull a mark far out, and the centre too.", "Densities of states are of both spins, and are converged to about 5%, except beside narrow peaks and in dips. Those at the Fermi level are averaged over about 0.1 eV, so beside a steep edge they take in its tail.", "The rest of the states lies in shells that aren't named, such as most elements' outer s, or in no orbital, as between the atoms. Most metals' empty p shells aren't projected on, so their neighbours' counts and shares take in part of that weight.", "The d shell of La is wide enough to take in part of the neighbours' states, so its weight in the filled states and at the Fermi level can be too high.", "The f shell of La is empty in the free atom, so its count is mixed in from other states, and its weight in the filled states and at the Fermi level depends much on the projection.", "The remaining notes are on the crystal's structure and ground state.", "r²SCAN puts the magnetic metals Cr, Fe and Co too low in energy beside many of their compounds, so one that has been made can seem unstable, most of all where that element is among its competing phases.", "r²SCAN can give a metal moments that are too large, or that the real one lacks, and can choose the wrong order."], "caution": "The crystal's structure or ground state is in some doubt; see the notes after the results.", "structure": {"origin_choice": 2, "cell": {"a": 5.968, "b": 8.663, "c": 9.347}, "sites": [["La", "8a", 0.125, 0.125, 0.125], ["Fe", "16g", 0.125, 0.125, 0.4919], ["C", "16f", 0.125, 0.4492, 0.125]], "relaxed_in": "r²SCAN", "starting_structure": "a calculated one from the Alexandria database"}, "values": {"filled_shells": {"La 5d": {"electrons_per_atom": 2.2, "centre_eV": null, "lower_mark_eV": null, "upper_mark_eV": -0.6}, "La 4f": {"electrons_per_atom": 0.3, "centre_eV": -2.28, "lower_mark_eV": -6.4, "upper_mark_eV": -0.4}, "Fe 3d": {"electrons_per_atom": 6.7, "centre_eV": -2.44, "lower_mark_eV": -5.2, "upper_mark_eV": -0.6}, "C 2p": {"electrons_per_atom": 3.3, "centre_eV": -4.36, "lower_mark_eV": -5.9, "upper_mark_eV": -2.3}}, "states_at_the_fermi_level_per_eV_per_atom": 0.41, "mean_states_per_eV_per_atom_in_ranges_from_the_fermi_level": {"−1.5 to 0 eV": 0.81, "−0.3 to 0 eV": 0.47, "0 to 0.3 eV": 0.47, "0 to 1.5 eV": 0.56}, "shares_at_the_fermi_level_percent": {"Fe 3d": 66, "La 5d": 15, "C 2p": 11, "La 4f": 3, "the rest": 5}, "states_at_the_fermi_level_per_eV_per_atom_of_its_element": {"La 5d": 0.31, "La 4f": 0.054, "Fe 3d": 0.67, "C 2p": 0.11}}, "ground_state": {"method": "r²SCAN", "program": "our DFT code", "energy_above_hull_meV_per_atom": 152, "magnetic_order": "antiferromagnetic", "kind_of_order_is_decided_in_this_method": false}, "notes_on_the_results": {"notes": ["Part of La 5d lies far down, among the s bands, which pull its lower mark down to −10.7 eV, and can pull its centre too, which comes out at −3.63 eV, so neither is given as a value.", "Within 1.5 eV of the Fermi level the density of states, per eV and atom and averaged over about 0.1 eV, is highest (1.25) at −1.40 eV. It stays above half of that from −2.03 to −0.53 eV, which reaches beyond those 1.5 eV. Within 1.5 eV of the Fermi level it is lowest (0.39) at +1.20 eV.", "The remaining notes are on the crystal's structure and ground state.", "Another structure of this formula, one from Alexandria in space group I4/mmm, lies 29 meV per atom below the crystal.", "The magnetic order is undecided, since the lowest states are too close to rank with confidence."]}, "run_times": {"this_property": ["Our DFT code, r²SCAN single point with density of states (10 atoms, 8×8×8 k-mesh, 15×15×15 k-mesh for the density of states, spin-polarised): 69 s on 16 vCPUs (AMD EPYC)."]}}